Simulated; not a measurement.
{"formula": "NaCoCl3", "space_group": "C2/c", "property": "magnetic ground state among collinear orders", "method": {"name": "r²SCAN+U+rVV10 (U = 2.3 eV on Co)", "program": "dft", "known_error": "On oxides and halides with a U in our tests, it told rightly whether a magnet has a net moment or is an antiferromagnet in 158 of 184, missed measured ordered moments by 0.3 μB on average, and gave an order to 10 of 11 that really have none. Its competing phases and elements may have used any of our builds. Put on one zero, their energies agreed within 0.13 meV per atom in nine of ten, but about one magnetic run in fifty ended in another state."}, "notes": ["The moments are spins alone, and a site's is that within a sphere whose radius is about 0.4 of its atom's shortest bond.", "A label such as Cl1 counts that element's sites, in the structure's order.", "In our tests on five chlorides and bromides, the gap in r²SCAN with a U was up to 1.5 eV too narrow."], "caution": "Some of these results are doubtful; see the notes after them.", "structure": {"cell": {"a": 13.935, "b": 11.826, "c": 6.768, "beta": 115.99}, "sites": [["Na", "4e", 0, 0.1012, 0.25], ["Na", "4e", 0, 0.7513, 0.25], ["Co", "8f", 0.2012, 0.4193, 0.1448], ["Cl", "8f", 0.1185, 0.0774, 0.6926], ["Cl", "8f", 0.1302, 0.2569, 0.1903], ["Cl", "8f", 0.1373, 0.4292, 0.7649]], "relaxed_in": "r²SCAN+U+rVV10 (U = 2.3 eV on Co)", "starting_structure": "a calculated one from the Alexandria database"}, "values": {"magnetic_order": "antiferromagnetic", "kind_of_order_is_decided_in_this_method": true, "net_moment_μB_per_formula_unit": 0.0, "site_moments_μB": {"Co": [2.58, -2.58], "Cl1": [0.04, -0.04], "Cl2": [0.05, -0.05]}, "list_of_orders": [{"order": "the ground state's order (spins opposed in all of the Co–Co pairs at 3.88 Å, all at 4.91 Å and all at 5.41 Å)", "energy_meV_per_magnetic_atom": -7.9}, {"order": "spins opposed in all of the Co–Co pairs at 3.88 Å, none at 4.91 Å and none at 5.41 Å", "energy_meV_per_magnetic_atom": -7.9}, {"order": "spins opposed in all of the Co–Co pairs at 3.88 Å, all at 4.91 Å and none at 5.41 Å", "energy_meV_per_magnetic_atom": -7.8}, {"order": "spins opposed in all of the Co–Co pairs at 3.88 Å, none at 4.91 Å and all at 5.41 Å", "energy_meV_per_magnetic_atom": -7.6}, {"order": "parallel spins", "energy_meV_per_magnetic_atom": 0}]}, "ground_state": {"method": "r²SCAN+U+rVV10", "program": "dft", "energy_above_hull_meV_per_atom": 66}, "notes_on_the_results": {"notes": ["By their coarse meshes of k-points, the list's energies can be several meV off.", "Another structure of this formula, one built by analogy in space group R-3, lies 38 meV per atom below the crystal.", "Spins are opposed in all of the Co–Co pairs at 3.88 Å and in all at 4.91 Å. The spins form alternating (010) layers, 1.9 to 4.0 Å apart.", "This is the lowest state found from 11 collinear starts. The list's distances and energies, per Co, are from rougher runs with fewer k-points, on the structure relaxed from parallel spins. With the full k-points, and relaxed only where that promised a gain, this state lies 7.9 meV per Co below parallel spins. Relaxing this order promised next to no gain, so its structure is the one to which the parallel start relaxed. The list leaves out further states, from −4.1 up.", "The electrons with a U may settle in several states, and this is the lowest that a search found in this cell."]}}